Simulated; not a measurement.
{"formula": "Zr6In5Ga", "space_group": "Immm", "property": "plasma frequency and Fermi velocity", "method": {"name": "r²SCAN", "program": "The DFT code and BoltzTraP2 26.3.1", "known_error": "In our tests on 28 metals, its plasma frequencies missed the measured ones by 13% in the median and were mostly too high, most of all in the magnets Fe and FeSn, at 1.7 and 2.6 times the measured."}, "notes": ["BoltzTraP2 interpolated the bands from 903 irreducible k-points. The sums over the Fermi surface are at 300 K, without spin–orbit coupling. The plasma frequency is Drude's, unscreened. All electrons are taken to have one mean free path λ, which isn't calculated. Correlations that make electrons heavier are left out."], "values": {"plasma_frequency_eV": 4.23, "rms_fermi_velocity_1e5_m_per_s": 5.31, "resistivity_times_mean_free_path_1e-16_ohm_m2": 15.3, "lowest_plasma_frequency_eV": 3.48, "highest_plasma_frequency_eV": 4.59, "resistivity_times_mean_free_path_along_best_axis_1e-16_ohm_m2": 12.8, "resistivity_times_mean_free_path_along_worst_axis_1e-16_ohm_m2": 21.6}, "structure": {"cell": {"a": 4.424, "b": 8.745, "c": 13.274}, "sites": [["Zr", "4g", 0, 0.2697, 0], ["Zr", "8l", 0, 0.2407, 0.3354], ["In", "2b", 0, 0.5, 0.5], ["In", "4i", 0, 0, 0.1605], ["In", "4j", 0.5, 0, 0.3272], ["Ga", "2c", 0.5, 0.5, 0]], "relaxed_in": "r²SCAN", "starting_structure": "a calculated one from the Alexandria database"}, "ground_state": {"method": "r²SCAN", "program": "dft", "energy_above_hull_meV_per_atom": 33, "magnetic_order": "none"}, "notes_on_the_results": {"notes": ["The plasma frequency is 4.59 eV along a, 4.54 along c and 3.48 along b, with a root mean square of 4.23. On their own k-mesh, these sums have 0.52 states per eV and atom at the Fermi level.", "The resistivity times λ is 12.8 × 10⁻¹⁶ Ω m² along a, 14.0 along c and 21.6 along b, with a harmonic mean of 15.3."]}, "run_times": {"this_property": ["r²SCAN single point with band energies, 7 runs (12 atoms, 189 k-points): from 11 s (bands at 60 k-points) to 67 s (bands at 903 k-points) on 16 vCPUs (AMD EPYC), summing to 3.2 min.", "BoltzTraP2, band interpolation and Boltzmann transport, 4 runs (12 atoms, 8 bands): from 4 s (60 irreducible k-points) to 8 s (903 irreducible k-points) on 4 vCPUs (AMD EPYC), summing to 22 s.", "Together these used 52 vCPU-minutes."]}}